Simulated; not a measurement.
{"formula": "W5B21", "space_group": "P6_3/m", "property": "the elastic constants, and the bulk, shear and Young's moduli, in a hybrid", "method": {"name": "small strains in a hybrid, starting from the crystal as relaxed in PBE0", "program": "dft", "run_in": "PBE0", "as_run": ["The DFT code strained the relaxed crystal in PBE0. Its stresses are corrected for a coarse k-mesh by runs of r²SCAN. r²SCAN has next to no gap there, so that correction is rough. With unscreened exchange a metal's shear constants may be further off. In our tests of HSE06 on six metals, a third fewer k-points along each axis of the coarse mesh moved the bulk modulus by up to 1% and the shear modulus by up to 17%."], "by_quantity": ["elastic constant C₁₁, elastic constant C₁₂, elastic constant C₁₃, elastic constant C₃₃, elastic constant C₄₄, elastic constant C₆₆: PBE0; perhaps far from converged in the k-mesh; in the model cell's axes, which needn't be the real crystal's", "isotropic Poisson's ratio, isotropic shear modulus, isotropic Young's modulus: PBE0; perhaps far from converged in the k-mesh"], "in_general": "The crystal is strained slightly along each independent direction, in the hybrid that relaxed it and its own magnetic order. Each cell's atoms are relaxed on a coarse k-mesh, and r²SCAN's change of stress on a fine one corrects for that, except in a magnetic or correlated insulator, or where a strain nearly closes r²SCAN's gap. The moduli are Hill's means at 0 K. The DFT code relaxes the crystal and each strained cell's atoms, and gives the stresses. Our own scripts combine them and fit the constants.", "caveats": ["A hybrid's shear constants of a metal may be far from converged on this k-mesh, and any instability may be the mesh's. In one test in PBE0, C₁₁ − C₁₂ ran from −29 to +86 GPa over five meshes.", "Those differ slightly, which adds to the error of any difference between the runs, and can by itself fail a check.", "The compound usually called WB₄ is really about WB₄.₂, with triangles of B in place of a third of the W on one site, at random. This is an ordered model of it. Stoichiometric WB₄, made under high pressure, is calculated apart."]}, "structure": {"cell": {"a": 8.946, "c": 6.323}, "sites": [["W", "2a", 0, 0, 0.25], ["W", "2c", "1/3", "2/3", 0.25], ["W", "6h", -0.0017, 0.3351, 0.25], ["B", "6h", 0.5477, 0.3363, 0.25], ["B", "12i", 0.1106, 0.2224, 0.0018], ["B", "12i", 0.1109, 0.5539, -0.0049], ["B", "12i", 0.2197, 0.4439, -0.0037]], "relaxed_in": "PBE0", "starting_structure": "a guess, made by ordering the partly filled sites of the structure that Lech et al. measured in 2015"}, "values": {"bulk_modulus_in_GPa": 305, "shear_modulus_in_GPa": 266, "Young's_modulus_in_GPa": 619}, "notes_on_the_results": {"notes": ["The DFT code strained the relaxed crystal in PBE0. Its stresses are corrected for a coarse k-mesh by runs of r²SCAN. r²SCAN has next to no gap there, so that correction is rough. With unscreened exchange a metal's shear constants may be further off. In our tests of HSE06 on six metals, a third fewer k-points along each axis of the coarse mesh moved the bulk modulus by up to 1% and the shear modulus by up to 17%.", "Elastic constants in GPa (atoms relaxed under strains of about 2%, x along a and y in the plane of a and b): C₁₁ = 668, C₁₂ = 110, C₁₃ = 149, C₃₃ = 590, C₄₄ = 275.", "A polycrystal, by Hill's mean: bulk modulus 305 GPa, shear modulus 266 GPa, Young's modulus 619 GPa, Poisson's ratio 0.16.", "Held at PBE0's lattice and not its own, and with its atoms relaxed, r²SCAN gives a bulk modulus of 304 GPa and a shear modulus of 261 GPa."]}, "run_times": {"this_calculation": ["r²SCAN relaxation in a fixed cell for the elastic constants, 5 runs (52 atoms, 324 k-points): from 63 s (5 steps) to 6.0 min (7 steps) on 16 vCPUs, summing to 15 min.", "PBE0 relaxation in a fixed cell for the elastic constants, 4 runs (52 atoms, 12 k-points, 6 steps): 4.2 to 13 min each on 16 vCPUs, summing to 36 min.", "r²SCAN single point for the elastic constants, 4 runs (52 atoms, 12 k-points): 24 to 34 s each on 4 vCPUs (Intel Xeon), summing to 1.9 min.", "r²SCAN single point for the elastic constants, 4 runs (52 atoms, 324 k-points): 27 s to 1.9 min each on 16 vCPUs, summing to 3.8 min.", "Together these used 15 vCPU-hours."]}}